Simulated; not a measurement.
{"formula": "Sc4Ru2PdZn", "space_group": "R-3m", "property": "orbital make-up of the electronic states", "method": {"name": "r²SCAN, with Löwdin's projections of the states", "program": "our DFT code", "known_error": "In our tests on 61 crystals, our DFT code and VASP agreed within 0.05 eV on a centre and 1 point on a share nine times in ten, but another choice of orbitals often changes a share by 10 to 60% of itself, and typically moves a centre by 0.1 eV, or by 0.3 for an early metal's d and 0.7 for a metal's p."}, "notes": ["Our DFT code projects the states on free atoms' orbitals, made orthogonal by Löwdin's method, and our own script averages over energy, so counts and shares are approximate.", "A shell's centre is the mean energy of the middle 80% of its filled states, over all its element's atoms, and its marks are the means around their 10% and 90% points. Its count includes its share of the bonds, so a formally empty shell has one too.", "In our tests against measurement (in arXiv:1505.05245 and arXiv:2007.11150), r²SCAN put the d states of Zn and Cd 1.6 to 3.2 eV too high.", "Energies are from the Fermi level, and states are counted down to −12 eV, or −17 for Sc 3d and Zn 3d. A shell may have gaps between its marks, so its centre is a mean and needn't be a level. Weight in a distant band can pull a mark far out, and the centre too.", "Densities of states are of both spins, and are converged to about 5%, except beside narrow peaks and in dips. Those at the Fermi level are averaged over about 0.1 eV, so beside a steep edge they take in its tail.", "The rest of the states lies in shells that aren't named, such as most elements' outer s, or in no orbital, as between the atoms. Most metals' empty p shells aren't projected on, so their neighbours' counts and shares take in part of that weight.", "The d shell of Sc is wide enough to take in part of the neighbours' states, so its weight in the filled states and at the Fermi level can be too high."], "structure": {"cell": {"a": 4.576, "c": 22.545}, "sites": [["Sc", "6c", 0, 0, 0.1242], ["Sc", "6c", 0, 0, 0.3747], ["Ru", "6c", 0, 0, 0.2491], ["Pd", "3a", 0, 0, 0], ["Zn", "3b", 0, 0, 0.5]], "relaxed_in": "r²SCAN", "starting_structure": "a calculated one from the Alexandria database"}, "values": {"filled_shells": {"Sc 3d": {"electrons_per_atom": 1.9, "centre_eV": -2.08, "lower_mark_eV": -4.3, "upper_mark_eV": -0.4}, "Ru 4d": {"electrons_per_atom": 7.6, "centre_eV": -2.0, "lower_mark_eV": -3.3, "upper_mark_eV": -1.3}, "Pd 4d": {"electrons_per_atom": 9.2, "centre_eV": -3.91, "lower_mark_eV": -4.3, "upper_mark_eV": -2.4}, "Zn 3d": {"electrons_per_atom": 9.9, "centre_eV": -7.45, "lower_mark_eV": -7.5, "upper_mark_eV": -7.4}}, "states_at_the_fermi_level_per_eV_per_atom": 0.55, "mean_states_per_eV_per_atom_in_ranges_from_the_fermi_level": {"−1.5 to 0 eV": 0.52, "−0.3 to 0 eV": 0.53, "0 to 0.3 eV": 0.46, "0 to 1.5 eV": 0.63}, "shares_at_the_fermi_level_percent": {"Sc 3d": 48, "Ru 4d": 15, "Pd 4d": 3, "the rest": 33}, "states_at_the_fermi_level_per_eV_per_atom_of_its_element": {"Sc 3d": 0.53, "Ru 4d": 0.34, "Pd 4d": 0.12, "Zn 3d": 0.021}}, "ground_state": {"method": "r²SCAN", "program": "our DFT code", "energy_above_hull_meV_per_atom": 40, "magnetic_order": "none"}, "notes_on_the_results": {"notes": ["Within 1.5 eV of the Fermi level the density of states, per eV and atom and averaged over about 0.1 eV, is highest (0.85) at the lower end of that range. Within 1.5 eV of the Fermi level it is lowest (0.30) at −0.45 eV."]}, "run_times": {"this_property": ["Our DFT code, r²SCAN single point with density of states (8 atoms, 9×9×9 k-mesh, 17×17×17 k-mesh for the density of states): 25 s on 16 vCPUs (AMD EPYC)."]}}